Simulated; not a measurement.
{"formula": "CmSF", "space_group": "P4/nmm", "property": "band gap", "method": {"name": "HSE06, without phonons or spin–orbit coupling, but for the values that name the coupling", "program": "dft", "known_error": "We have no test on such magnets, and in our tests on four magnetic dioxides of actinides HSE06 missed the measured gap by 0.3 eV on average."}, "notes": ["Whether the gap is direct is judged in the zone of the magnetic cell, which is twice as large as the crystal's primitive cell and folds its bands.", "That is with the moments along c, and is only an estimate, since a magnet's band edges may be other states in the two methods.", "The remaining notes are on the crystal's structure and ground state.", "Nearly all the compounds of Cm from which the hull is built are copies of like elements' compounds, so a missing competing phase is likelier than usual.", "r²SCAN can choose the wrong magnetic order, or give one to a crystal that really has none."], "structure": {"origin_choice": 2, "cell": {"a": 3.9, "c": 6.93}, "sites": [["Cm", "2c", 0.25, 0.25, 0.232], ["S", "2c", 0.25, 0.25, 0.6475], ["F", "2a", 0.75, 0.25, 0]], "relaxed_in": "r²SCAN", "starting_structure": "a guess, made by putting other elements into another crystal's structure, with its cell estimated from like compounds, by learned potentials and a fit to DFT's volumes"}, "values": {"band_gap_eV": 2.3, "gap_type": "direct", "least_direct_gap_eV": 2.3, "band_gap_with_spin_orbit_eV": 2.2}, "ground_state": {"method": "r²SCAN", "program": "dft", "energy_above_hull_meV_per_atom": 0, "band_gap_eV": 1.81, "band_gap_with_spin_orbit_eV": 1.72, "magnetic_order": "antiferromagnetic"}, "notes_on_the_results": {"notes": ["The gap with spin–orbit coupling is HSE06's, less the 0.10 eV that the coupling takes from the gap in r²SCAN on this structure."]}, "run_times": {"this_property": ["HSE06 single point with band energies (12 atoms, 32 k-points, bands at 1 k-point, spin-polarised): 1.8 min on 16 vCPUs (Intel Xeon).", "PBEsol+U single point (12 atoms, 3×3×3 k-mesh, spin-polarised): 14 s on 4 vCPUs (Intel Xeon).", "HSE06 single point (12 atoms, 32 k-points, spin-polarised): 1.9 min on 16 vCPUs (Intel Xeon).", "Together these used 60 vCPU-minutes."]}}